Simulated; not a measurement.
{"formula": "Ag2AlTe3", "space_group": "Cc", "property": "lattice thermal conductivity", "of": {"temperature_K": 600}, "method": {"name": "the phonons' Boltzmann equation with three-phonon, four-phonon and isotope scattering but none by electrons, and wave-like tunnelling between branches, on forces from r²SCAN+rVV10", "program": "The DFT code, phono3py 4.13 and FourPhonon 1.3, with our own scripts for the force constants", "known_error": "In our tests near 300 K, some in PBEsol, crystals that were too anharmonic for this method or had imaginary modes came out at 0.3 to 4 times the measured value."}, "notes": ["The crystal is taken as perfectly ordered, and any mixing of its elements on one kind of site, as in a solid solution, would usually lower the conductivity, and greatly if their masses differ widely.", "An element's sites are numbered in the order in which the structure lists them.", "The supercells' electrons are smeared by 0.2 eV, which weakens any anomaly that comes from the Fermi surface.", "Wavevectors q are in the reciprocal axes of the conventional cell.", "The values leave out spin–orbit coupling."], "caution": "Some of these results are doubtful; see the notes after them.", "values": {"conductivity_W_per_m_K": null}, "structure": {"cell": {"a": 7.649, "b": 13.387, "c": 7.51, "beta": 108.82}, "sites": [["Ag", "4a", 0, 0.0844, 0], ["Ag", "4a", 0.0059, 0.2542, 0.4993], ["Al", "4a", 0.015, 0.4184, 0.0093], ["Te", "4a", 0.3845, 0.0768, 0.1361], ["Te", "4a", 0.3842, 0.2425, 0.6159], ["Te", "4a", 0.3739, 0.4146, 0.1174]], "relaxed_in": "r²SCAN+rVV10", "starting_structure": "a guess, made by putting other elements into a known structure and scaling its cell"}, "ground_state": {"method": "r²SCAN+rVV10", "program": "dft", "energy_above_hull_meV_per_atom": 61, "magnetic_order": "none"}, "notes_on_the_results": {"notes": ["The conductivity isn't settled, since in displacements as large as thermal motion's at 600 K the cubic forces are 36.5% of the harmonic ones, and we trust force constants of the lattice at rest only up to 30%. The fitted force constants give no imaginary phonon.", "Its phonons' widths are on average 9.0% of their frequencies, where we trust this perturbation theory only up to 8%. Without four-phonon scattering, whose calculated rates are unsure once they are so high, the mean width would be 4.5%. The solution itself came to 0.60 W/(m K), as a mean over directions. That and the figures below may be far off, and count as no values. In our tests, crystals that were too anharmonic mostly came out at 0.4 to 0.9 times their measured conductivities, but CuI at 4 times. The force constants were fitted to the forces in 142 randomly displaced supercells, without the long-range forces of Born charges, which need a gap.", "By direction, the solution came to 0.61 W/(m K) along a, 0.56 along b and 0.64 along c, and its principal values are 0.56, 0.60 and 0.65. The lowest lies along b.", "In r²SCAN+rVV10 the crystal has no gap, or one of under 0.1 eV. Heat that electrons carry, which is most of a good metal's, is left out, and so is their scattering of phonons. In our test, InAs, InSb and black phosphorus, whose calculated gaps are under 0.1 eV, came within 13% of their measured conductivities. Cu, TiC and θ-TaN came within 15% of the lattice's part in published calculations that have that scattering, but W was 4 times as high. Al was about 2 to 3.5 times as high as published even without it. TiN, HfN, TaC and NbC, which were checked for their high values, were 4 to 9 times as high as published lattice parts.", "The heat capacity is 1.35 MJ/(m³ K). In displacements as large as classical thermal motion's, the cubic forces are 37% of the harmonic ones. The strongest bonds set that figure, which says little of a loosely held atom. Over all the modes, most of which carry little heat, the phonons' widths are on average 9.0% of their frequencies, and would be 4.5% without four-phonon scattering. Four-phonon collisions make 41% of the scattering of those that carry the heat.", "Half of the heat is carried by phonons below 18 cm⁻¹, and nine tenths below 72, in a spectrum that reaches 314 and whose widest gap runs from 155 to 272. Half is carried by free paths of over 20 nm, in modes that hold 0.57% of the heat capacity. Half is carried by phonons that are faster than 1.4 km/s, and half by those that live longer than 14 ps. These medians follow whichever modes still carry the heat, so more scattering can raise them.", "By frequency, in steps of 10 cm⁻¹ from zero, the shares of the heat are 16, 41, 17, 5, 4, 3, 3, 4 and 3%, with 4% above 90. By branch, counted from the lowest at each wavevector, the first 6 carry 28, 30, 16, 1, 1 and 2%, and the other 30 together 22%.", "These are the 8 modes with the largest shares of the heat on this mesh of 810 wavevectors, each with its number of equivalent wavevectors, its frequency, speed and lifetime, and their joint share: branch 3 at q = (1/9, 0, 0), ×2, 17 cm⁻¹, 3.3 km/s, 25 ps, 3.0%; branch 3 at q = (0, 1/5, 0), ×2, 17 cm⁻¹, 3.4 km/s, 22 ps, 2.8%; branch 3 at q = (0, 0, 1/9), ×2, 18 cm⁻¹, 3.3 km/s, 22 ps, 2.6%; branch 3 at q = (1/9, 1/5, 0), ×4, 23 cm⁻¹, 3.1 km/s, 12 ps, 2.2%; branch 2 at q = (1/9, 1/5, −1/9), ×4, 10 cm⁻¹, 1.6 km/s, 48 ps, 2.2%; branch 2 at q = (0, 0, 1/9), ×2, 6 cm⁻¹, 1.4 km/s, 97 ps, 2.1%; branch 3 at q = (1/9, 0, −1/9), ×2, 19 cm⁻¹, 3.0 km/s, 20 ps, 2.1%; branch 2 at q = (1/9, 0, 0), ×2, 6 cm⁻¹, 1.3 km/s, 110 ps, 2.0%. The modes nearest Γ also stand for the longer waves that the mesh misses, so their shares, and those of the lowest frequencies, depend on the mesh. The four-phonon rates are sampled at random, so the lifetime and share of a mode that is scattered mostly that way can be far off.", "It would be 66% higher without four-phonon scattering, the same with one isotope of each element, and 1% lower by relaxation times, which treat every collision as resisting the flow. Tunnelling between modes gives 23% of it, or 0.14 W/(m K), which is left out of the shares of the heat above. Our own correction for the longest sound waves, which phono3py's mesh samples poorly, gives 11% of the conductivity. In grains of 100 nm, whose walls scatter every phonon, it is 0.49 W/(m K), or 82% as much. That includes 0.14 W/(m K) of tunnelling, which was calculated again with the walls' scattering added to the modes' widths. Of the heat in those grains, tunnelling aside, half is carried below 21 cm⁻¹ and nine tenths below 78, and the lowest three branches carry 66%. With tunnelling, the conductivity within such a grain is 0.48 W/(m K) along a, 0.48 along b and 0.52 along c. Tunnelling isn't calculated again for the mean values without four-phonon scattering and with one isotope of each element, but is held at 0.14 W/(m K).", "By the fitted force constants, the lowest optical mode at Γ is 27 cm⁻¹, moving the atoms mostly along b, with 51% of its kinetic energy on Te (26% on Te3 and 14% on Te2) and 48% on Ag (25% on Ag1 and 23% on Ag2); and the lowest mode of the waves that double the cell, at q = (1/2, 1/2, 0), is 21 cm⁻¹, moving the atoms mostly along c, with 60% of its kinetic energy on Te (24% on Te1 and 25% on Te2) and 35% on Ag (27% on Ag2). Under 40 cm⁻¹ the fit can be off by tens of cm⁻¹, and can hide a weak instability. A mode can be low because its atoms are heavy, so these shares needn't show which atom is held most loosely.", "At 600 K its phonons are strongly damped. Heat then also shifts their frequencies, which is left out, and can change the value by a third or more. This cell is nearly made up of copies of a smaller one, whose branches it folds together, so tunnelling's share isn't settled. In our test, on structures that a learned potential relaxed and with its forces, practically pure MgO, Si and AlN in cells of 16 to 64 atoms got 11 to 25% less conductivity than in their own cells, and up to 22% of it counted as tunnelling, against under 1%.", "A separate calculation of its harmonic spectrum, by frozen waves, found no imaginary mode at its own wavevectors."]}, "run_times": {"this_property": ["Drawing of randomly displaced supercells: 1 s on 4 vCPUs (Intel Xeon).", "r²SCAN+rVV10 single point, 146 runs: from 23 s (36 atoms, 16 k-points) to 2.6 min (60 atoms, 24 k-points) on 16 vCPUs (Intel Xeon), summing to 2.5 h.", "phono3py and FourPhonon, phonon Boltzmann transport with three-phonon scattering and randomly sampled four-phonon processes, after a fit of force constants to given forces (12 atoms, 810 three-phonon q-points): 6.0 min on 16 vCPUs (AMD EPYC).", "Together these used 41 vCPU-hours."]}}